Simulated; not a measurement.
{"formula": "Mg2In3VS8", "space_group": "R-3m", "property": "band gap", "method": {"name": "HSE06, without phonons or spin–orbit coupling", "program": "dft", "known_error": "In our tests on 44 magnetic insulators of 3d metals, HSE06 missed the measured gap, mostly an edge of absorption, by 0.7 eV on average, and was usually too wide."}, "notes": ["Whether the gap is direct is judged in the zone of the magnetic cell, which is twice as large as the crystal's primitive cell and folds its bands.", "HSE06 can open a false gap in a magnetic chalcogenide, pnictide or intermetallic compound of V, Cr, Fe, Co or Ni that is really a metal, or make a real gap far too wide: in one of our tests three times the measured one.", "HSE06 with spin–orbit coupling isn't set up here for magnets.", "Spin–orbit coupling, which is left out, may change this gap.", "The remaining notes are on the crystal's structure and ground state.", "r²SCAN can choose the wrong magnetic order, or give one to a crystal that really has none."], "caution": "The crystal's structure or ground state is in some doubt; see the notes after the results.", "structure": {"cell": {"a": 7.566, "c": 18.407}, "sites": [["Mg", "6c", 0, 0, 0.3755], ["In", "9d", 0.5, 0, 0.5], ["V", "3a", 0, 0, 0], ["S", "6c", 0, 0, 0.2428], ["S", "18h", 0.1528, 0.8472, 0.0807]], "relaxed_in": "r²SCAN", "starting_structure": "a calculated one from the Alexandria database"}, "values": {"band_gap_eV": 2.06, "gap_type": "direct", "least_direct_gap_eV": 2.06, "band_gap_with_spin_orbit_eV": null}, "ground_state": {"method": "r²SCAN", "program": "dft", "energy_above_hull_meV_per_atom": 30, "band_gap_eV": 0.64, "magnetic_order": "antiferromagnetic"}, "notes_on_the_results": {"notes": ["The remaining notes are on the crystal's structure and ground state.", "In its magnetic order, a distortion strains the crystal by up to 0.4% and shifts atoms by up to 0.02 Å, which is averaged out in the structure that is given."]}, "run_times": {"this_property": ["HSE06 single point with band energies (28 atoms, 12 k-points, bands at 7 k-points, spin-polarised): 90 s on 16 vCPUs (AMD EPYC)."]}}